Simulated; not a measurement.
{"formula": "Ba4ZrO6", "space_group": "R-3c", "property": "orbital make-up of the electronic states", "method": {"name": "r²SCAN, with Löwdin's projections of the states", "program": "our DFT code", "known_error": "In our tests on 61 crystals, our DFT code and VASP agreed within 0.05 eV on a centre and 1 point on a share nine times in ten, but another choice of orbitals often changes a share by 10 to 60% of itself, and typically moves a centre by 0.1 eV, or by 0.3 for an early metal's d and 0.7 for a metal's p."}, "notes": ["Our DFT code projects the states on free atoms' orbitals, made orthogonal by Löwdin's method, and our own script averages over energy, so counts and shares are approximate.", "A shell's centre is the mean energy of the middle 80% of its filled states, over all its element's atoms, and its marks are the means around their 10% and 90% points. Its count includes its share of the bonds, so a formally empty shell has one too.", "What a shell has below the lowest energy that is counted, as in the 2s bands of N, O and F, is left out, so its count can be short.", "Energies are from the valence-band top, and states are counted down to −12 eV, or −17 for Ba 5p. A shell may have gaps between its marks, so its centre is a mean and needn't be a level. Weight in a distant band can pull a mark far out, and the centre too.", "The shares of the highest filled and the lowest empty state are means over any states that are degenerate with them. Those within 0.3 eV can differ, since a flatter band nearby can outweigh that state.", "The rest of the states lies in shells that aren't named, such as most elements' outer s, or in no orbital, as between the atoms. Most metals' empty p shells aren't projected on, so their neighbours' counts and shares take in part of that weight.", "The empty d shell of Ba is projected on for the shares, and not for the counts.", "The d shell of Ba is wide enough to take in part of the neighbours' states, so its weight in the filled states can be too high.", "These states are calculated without spin–orbit coupling, which would split Ba 5p.", "The remaining notes are on the crystal's structure and ground state.", "The gap in r²SCAN is typically 20 to 30% too narrow, by our tests."], "values": {"filled_shells": {"Ba 5p": {"electrons_per_atom": 5.9, "centre_eV": -10.92, "lower_mark_eV": -11.4, "upper_mark_eV": -10.1}, "Zr 4d": {"electrons_per_atom": 1.9, "centre_eV": -2.22, "lower_mark_eV": -4.5, "upper_mark_eV": -1.4}, "O 2p": {"electrons_per_atom": 5.3, "centre_eV": -1.26, "lower_mark_eV": -2.4, "upper_mark_eV": -0.4}}, "shares_within_0.3_eV_of_the_valence_band_top_percent": {"O 2p": 92, "Ba 5d": 2, "the rest": 5}, "shares_within_0.3_eV_of_the_conduction_band_bottom_percent": {"Ba 5d": 70, "Zr 4d": 14, "O 2p": 6, "the rest": 10}, "shares_of_the_highest_filled_state_percent": {"O 2p": 92, "Ba 5d": 1, "the rest": 7}, "shares_of_the_lowest_empty_state_percent": {"Ba 5d": 85, "O 2p": 7, "the rest": 7}}, "structure": {"cell": {"a": 10.412, "c": 12.926}, "sites": [["Ba", "6a", 0, 0, 0.25], ["Ba", "18e", 0.3611, 0, 0.25], ["Zr", "6b", 0, 0, 0], ["O", "36f", 0.0234, 0.1772, 0.4036]], "relaxed_in": "r²SCAN", "starting_structure": "a calculated one from the Materials Project"}, "ground_state": {"method": "r²SCAN", "program": "our DFT code", "energy_above_hull_meV_per_atom": 53, "magnetic_order": "none"}, "notes_on_the_results": {"notes": ["The highest energy at which Ba 5p holds most of the states is −10.23 eV, and the next band begins 7.45 eV above that."]}, "run_times": {"this_property": ["Our DFT code, r²SCAN single point with density of states, 2 runs (22 atoms, 4×4×4 k-mesh, 8×8×8 k-mesh for the density of states): 25 to 29 s each on 16 vCPUs (AMD EPYC).", "Of these, the runs added for the analysis of the shells (methods run: r²SCAN) used 7.7 vCPU-minutes.", "Of these, the runs added for the analysis of the band edges (methods run: r²SCAN) used 6.7 vCPU-minutes.", "A calculation may also rest on runs that weren't added for it."]}}